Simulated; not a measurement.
{"formula": "ZrSiS", "space_group": "P4/nmm", "property": "a first look at the mean thermal expansion and, from orthorhombic up, each axis's", "method": {"name": "quasi-harmonic phonons in a learned potential, starting from the crystal as relaxed in r²SCAN", "program": "the learned potential PET-OMAD", "settings": {"potential": "PET-OMAD"}, "run_in": "PET-OMAD", "by_quantity": ["bulk modulus: PET-OMAD, Reuss's bound at 300 K, on a structure that the potential relaxed and DFT didn't", "Grüneisen parameter: PET-OMAD, quasi-harmonic to first order, on a structure that the potential relaxed and DFT didn't, at 300 K", "heat capacity: PET-OMAD, quasi-harmonic to first order, at constant pressure, on a structure that the potential relaxed and DFT didn't, at 300 K", "linear thermal expansion: PET-OMAD, quasi-harmonic to first order, on a structure that the potential relaxed and DFT didn't, at 300 K; a mean over directions", "mean linear thermal expansion: PET-OMAD, quasi-harmonic to first order, on a structure that the potential relaxed and DFT didn't; a mean over directions"], "in_general": "The potential, not DFT, relaxes the crystal, whose phonons are calculated with it pulled and pushed. Grüneisen's relation gives the expansion, at the volume of 0 K. A potential's phonons can change erratically with strain. Which axis expands most is often wrong. The potential gives the forces and stresses. Our own scripts relax the crystal and take its compliance and force constants by finite differences, phonopy interpolates those, and the scripts sum over the modes.", "caveats": ["In our test PET-OMAD ranked the axes rightly for only 11 of 22 crystals. It leaves out electrons, spins, defects, melting and other changes of phase, and any anharmonicity beyond the modes' shift with strain.", "This first-order formula was chosen here over the full quasi-harmonic one because it matched measured expansions better, and this crystal may have been among those compared."]}, "caution": "Some of these results are doubtful; see the notes after them.", "structure": {"origin_choice": 2, "cell": {"a": 3.549, "c": 8.145}, "sites": [["Zr", "2c", 0.25, 0.25, 0.2684], ["Si", "2a", 0.75, 0.25, 0], ["S", "2c", 0.25, 0.25, 0.6228]], "relaxed_in": "r²SCAN", "starting_structure": "a measured one from the Crystallography Open Database"}, "values": {"mean_linear_thermal_expansion_at_300_K_by_a_learned_potential_in_10⁻⁶/K": 8.1, "mean_linear_thermal_expansion_from_300_to_1000_K_by_a_learned_potential_in_10⁻⁶/K": 8.9, "mean_Grüneisen_parameter_at_300_K_by_a_learned_potential": 1.41, "thermal_pressure_coefficient_at_300_K_by_a_learned_potential_in_MPa/K": 3.1, "Reuss_bulk_modulus_at_300_K_by_a_learned_potential_in_GPa": "126.6 (and 128.7 at 0 K without vibrations)", "heat_capacity_at_constant_pressure_at_300_K_by_a_learned_potential_in_J/(K·mol_of_atoms)": 22.3, "thermal_expansion_along_a_at_300_K_by_a_learned_potential_in_10⁻⁶/K": 9.3, "thermal_expansion_along_b_at_300_K_by_a_learned_potential_in_10⁻⁶/K": 9.3, "thermal_expansion_along_c_at_300_K_by_a_learned_potential_in_10⁻⁶/K": 5.8}, "notes_on_the_results": {"notes": ["Thermal expansion, quasi-harmonic to first order, in the learned potential PET-OMAD, which learned PBEsol. The potential itself relaxed the crystal, to 16.56 Å³ per atom, and every value here is for that structure, which DFT didn't relax. The phonons are on a dense mesh, with the crystal pulled and pushed a little. The axes are those of its cell in P4/nmm, with a = 3.52 and c = 8.03 Å. The values along them are very unsure: the length of our pulls alone can part two equivalent directions by 10 × 10⁻⁶/K, as it did when hcp Zr was treated as orthorhombic. In our test PET-OMAD ranked the axes rightly for only 11 of 22 crystals. It leaves out electrons, spins, defects, melting and other changes of phase, and any anharmonicity beyond the modes' shift with strain.", "At 300 K the mean linear coefficient is 8.1 × 10⁻⁶/K: 9.3 across c and 5.8 along c. The mean coefficient is 3.7 at 100 K, 7.0 at 200 K, 8.6 at 400 K, 8.8 at 500 K, 9.0 at 700 K, 9.1 at 1000 K and 9.2 at 1300 K, and averages 8.9 from 300 to 1000 K. The modes and the stiffness are kept as at 0 K, so a real crystal's coefficient usually rises further when hot.", "At 300 K the coefficient is the mean Grüneisen parameter, 1.41, times the heat capacity, 2.20 J/(K cm³), over three times the bulk modulus, 127.6 GPa by Reuss's bound, all at the volume that zero-point motion gives at 0 K. The first two multiply to the thermal pressure coefficient, by which the pressure rises at fixed volume: 3.10 MPa/K.", "The lowest third of the modes, at 153 cm⁻¹ on average and with 81% of their kinetic energy on Zr, have a Grüneisen parameter of 1.30, and add 2.7 × 10⁻⁶/K to the mean coefficient. For the middle third (259 cm⁻¹, 54% on S) those are 1.45 and 2.8, and for the highest (329 cm⁻¹, 57% on Si) 1.50 and 2.6.", "If the cell were held, the thermal pressure would grow by 3.43 across c and 2.59 along c, in MPa/K. The compliances that turn that into strain, at the volume of 0 K, are S₁₁ + S₁₂ = 3.66, S₁₃ = −1.27 and S₃₃ = 5.60 per TPa.", "Zero-point motion changes the static crystal's volume by +0.50%, and warming to 300 K by a further +0.44%. That takes the bulk modulus from the static crystal's 128.7 GPa to 126.6. The heat capacity at 300 K is 22.0 J/(K·mol of atoms) at constant volume, and 22.3 at constant pressure."], "on_the_method": {"caveats": ["The phonons are on a dense mesh, with the crystal pulled and pushed a little. The axes are those of its cell in P4/nmm, with a = 3.52 and c = 8.03 Å. The values along them are very unsure: the length of our pulls alone can part two equivalent directions by 10 × 10⁻⁶/K, as it did when hcp Zr was treated as orthorhombic."]}}, "run_times": {"this_calculation": ["The learned potential PET-OMAD, relaxation (6 atoms): 10 s on 4 vCPUs (AMD EPYC).", "The learned potential PET-OMAD, relaxation, and quasi-harmonic phonons in supercells (6-atom unit cell): 88 s on 4 vCPUs (AMD EPYC).", "Together these used 6.5 vCPU-minutes."]}}